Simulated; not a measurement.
{"formula": "MnPdCuAu", "space_group": "I-4m2", "property": "magnetocrystalline anisotropy and orbital moments", "method": {"name": "r²SCAN with spin–orbit coupling, in the projected form, by second variation, summed by tetrahedra", "program": "dft", "known_error": "On 20 ferromagnetic metals in our tests, given their measured structures and orders, it had the measured easy direction for 16 and the anisotropy constant within a factor of two for 10, but another order can reverse its sign. r²SCAN has no unique form for spins that can tilt. On 60 random magnets with small cells, in the DFT code but with smearing, older PAW data and coarser k-meshes, the spin–orbit part in its multicollinear form, which we trust less, differed from the projected form's by a median of 21%, and had the other sign for 6. In the projected form, second variation came within 10% of self-consistent runs for 56 of the 58 of those that had both."}, "notes": ["With so heavy an element, second variation can be a third off a self-consistent result.", "The remaining notes are on the crystal's structure and ground state.", "r²SCAN can give a metal moments that are too large, or that the real one lacks, and can choose the wrong order."], "caution": "The crystal's structure or ground state is in some doubt; see the notes after the results.", "structure": {"cell": {"a": 3.972, "c": 7.408}, "sites": [["Mn", "2a", 0, 0, 0], ["Pd", "2c", 0, 0.5, 0.25], ["Cu", "2b", 0, 0, 0.5], ["Au", "2d", 0, 0.5, 0.75]], "relaxed_in": "r²SCAN", "starting_structure": "a calculated one from the Alexandria database"}, "values": {"anisotropy_constant_MJ_per_m3": 0.43, "anisotropy_energy_meV_per_magnetic_atom": 0.16, "easy_axis": "c", "direction_is_clear_of_the_k_point_error": true, "orbital_moments_μB": {"spins along c": {"Mn": 0.013, "Cu": 0.007}, "spins along a": {"Mn": 0.009, "Cu": 0.01}}}, "ground_state": {"method": "r²SCAN", "program": "dft", "energy_above_hull_meV_per_atom": 0, "magnetic_order": "antiferromagnetic"}, "notes_on_the_results": {"notes": ["In the calculated order, spins are parallel out to 3.97 Å, and opposed in all of the Mn–Mn pairs at 4.65 Å and in none at 5.62 Å. The real crystal's pattern can be another.", "Spin–orbit coupling is added to the collinear state by second variation. In r²SCAN the spin moments within atomic spheres are Mn ±4.15, Cu ±0.09 μB.", "The easy axis is c. Spins at right angles to it, along a, cost 0.157 meV per magnetic atom more, so K = 0.43 MJ/m³, to within about 0.02 from the k-points and how they are summed.", "In meV per magnetic atom, the energy along a less that along c is made of +0.245 from spin–orbit coupling in second variation with smearing, +0.010 from removing the smearing and −0.098 from the dipolar fields between the atoms (without a sample's shape). Half the change in each element's spin–orbit energy is Mn −0.089, Pd −0.053, Cu −0.009, Au +0.421. That splits what two elements cause together equally between them, and would add up to the first part if second order were exact.", "Orbital moments are means over a site's atoms, projected on orthogonalised (Löwdin) atomic orbitals, in second variation, and positive where parallel to the atom's spin.", "The dipolar part is summed over the spin density of the run without spin–orbit coupling. It leaves out each atom's field on itself, taking an atom to be all the points that lie nearest to it.", "In its projected form, r²SCAN sees the spin density only along the direction that is being tested, so a tilt of the spins away from that direction has no exchange field.", "The finest k-mesh has 11,664 points. The directions' energies are summed on it by tetrahedra, which have no smearing but converge more slowly with the k-mesh. The density, the spin and orbital moments and the elements' shares have a Gaussian smearing of 0.1 eV. The PAW data and the cutoff, of 528 eV, are the defaults of the DFT code.", "The anisotropy is for 0 K, and includes the dipolar energy. We haven't tested the orbital moments against measurements. The anisotropy belongs to the distorted crystal, and can be quite different in space group F-43m, with which the relaxation began.", "The remaining notes are on the crystal's structure and ground state.", "The crystal's relaxation began in space group F-43m with 4 atoms in the primitive cell, and didn't keep that symmetry.", "Against the structure on which the magnetic orders were first compared, the lowest one's relaxation strains the crystal by up to 18.1%."]}, "run_times": {"this_property": ["r²SCAN single point (8 atoms, 432 k-points, spin-polarised): 38 s on 4 vCPUs (Intel Xeon).", "NumPy and SciPy, dipolar sum over the spin density: 5 s on 4 vCPUs (Intel Xeon).", "r²SCAN single point with force-theorem magnetic anisotropy, continued from the converged state, 2 runs (8 atoms, 432 k-points, spin-polarised): 6.3 min (3,456-point k-mesh for the non-self-consistent bands) and 15 min (11,664-point k-mesh for the non-self-consistent bands) on 4 vCPUs (Intel Xeon).", "Together these used 87 vCPU-minutes."]}}